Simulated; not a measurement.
{"formula": "Rb2AuSbS4", "space_group": "Pbcm", "property": "Mössbauer parameters", "of": {"nucleus": "121Sb"}, "method": {"name": "r²SCAN+rVV10", "program": "dft", "known_error": "In our tests its isomer shifts missed 16 measured ones by 0.5 mm/s on average, and its quadrupole couplings missed 83 measured ones of various elements, three of them Sb's, by 10% in the median."}, "notes": ["The parameters are for atoms at rest. Velocities are for the γ ray of 37.13 keV. The coupling is eQVzz, for the ground level's tabulated quadrupole moment Q of −543 mb (Stone, IAEA, INDC(NDS)-0833, 2021).", "The isomer shift is against InSb, from the density at the nucleus by a straight line that is fitted to the measured shifts of 16 sites. In our tests that line put InSb itself at +0.47 mm/s, and not at zero. How well it ranks similar crystals hasn't been tested.", "Spin–orbit coupling is left out, which can move the gradients at and beside Au and Sb. In our tests it moved some heavy elements' by next to nothing, and Bi's in Bi₂Se₃ by over half.", "The remaining notes are on the crystal's structure and ground state.", "The gap in r²SCAN+rVV10 is typically 20 to 30% too narrow, by our tests."], "structure": {"cell": {"a": 6.699, "b": 20.055, "c": 7.159}, "sites": [["Rb", "4d", 0.0959, 0.17, 0.25], ["Rb", "4d", 0.3014, 0.488, 0.25], ["Au", "4c", 0.6019, 0.25, 0], ["Sb", "4d", 0.2058, 0.8902, 0.25], ["S", "4d", 0.0997, 0.3373, 0.25], ["S", "4d", 0.1962, 0.0058, 0.25], ["S", "8e", 0.3957, 0.636, 0.0214]], "relaxed_in": "r²SCAN+rVV10", "starting_structure": "a calculated one from the Materials Project"}, "values": {"sites": {"Sb": {"isomer_shift_mm_per_s": 2.46, "quadrupole_coupling_mm_per_s": 3.48, "Vzz_1e21_V_per_m2": -7.93, "asymmetry": 0.44, "Vzz_axis": "at 13° to its shortest bond (to S)"}}}, "ground_state": {"method": "r²SCAN+rVV10", "program": "dft", "energy_above_hull_meV_per_atom": 10, "magnetic_order": "none"}, "notes_on_the_results": {"notes": ["By Löwdin's projections, Sb's valence shell holds 1.34 s and 2.53 p electrons, of which the p orbital along the axis of Vzz holds 0.85 electrons, and the two across it 0.84 each on average. These counts move charge from anions to cations, so they compare only between sites with like neighbours, and to about 0.03 electron. In our tests an imbalance of under 0.2 electron followed the gradient poorly. In a few test crystals an s electron was worth about −19 mm/s of shift, and a p electron +1."]}, "run_times": {"this_property": ["r²SCAN+rVV10 single point with electric field gradients (32 atoms, 50 k-points): 29 s on 16 vCPUs (AMD EPYC).", "r²SCAN+rVV10 single point (32 atoms, 50 k-points): 44 s on 16 vCPUs (AMD EPYC).", "Together these used 19 vCPU-minutes."]}}